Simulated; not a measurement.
{"material": "amorphous Ta₇₂Zr₂₈ oxide", "family": "amorphous high-κ oxides", "design": {"base": "Ta", "second": "Zr", "second_percent": 28, "third": null, "third_percent": 0, "fourth": null, "fourth_percent": 0, "nitrogen": 0}, "nominal_atomic_percent": {"O": 70.24, "Ta": 21.43, "Zr": 8.33}, "method": "One cell of this glass, which learned potentials quenched from the melt and DFT then relaxed. One cell's values scatter about the glass's. Springs kept the hot anions from pairing. So fast a quench leaves more disorder than a real glass has, and the composition may really crystallise or unmix. VASP then calculated the cells in r²SCAN+rVV10 at one k-point, without spin. A cell counts as relaxed if no force is over 0.15 eV/Å. A learned potential proposes how the ions follow a strain or a field, and directions in which it slides are pinned. That can leave one cell's modulus a fifth too high. The moduli are Voigt's averages, an upper bound. Neighbours are counted within 1.32 times the cation's usual distance to its three nearest anions, and their means are over the cations. The mean bond length averages each kind of bond's median. The formation energy is from the elements' crystals and molecules, whose runs had their own cutoff and k-meshes, with no correction. The electrons' responses are plain r²SCAN's. The spectrum is of independent electrons on a finer mesh, with the empty bands raised by HSE06's shift. Tauc's line is fitted where α is 30,000 to 200,000 per cm, and no gap is given where it ends well below the cells' lowest transitions. The index is at 633 nm, from ε∞ in a finite field, with that spectrum's dispersion.", "check_against_measurements": {"summary": "Against measurements on dense films and bulk glasses of oxides and oxynitrides, this method's mean error, and its root-mean-square error in a change, were: density 1% low and 5% (45 cases); Young's modulus 18% low and 21% (29 cases); index 1% high and 3% (34 cases); dielectric constant κ 3% low and 37% (76 cases); Tauc gap 13% low and 23% (31 cases, and 1 with no value). Over amorphous materials of all sorts, they were 1% high and 2% for 50 bond lengths, and 1% high and 13% for 53 coordination numbers. No formation energy or thermal conductivity was compared.", "properties": {"density": {"bar": "met", "least_change_taken_as_resolved": "12%"}, "Young's modulus": {"bar": "missed, with an error in a change of 21% (23% among films), against a bar of 11% and 64% for predicting no change", "least_change_taken_as_resolved": "26%"}, "refractive index": {"bar": "missed, with an error in a change of 4.1% among films, against a bar of 3.5% and 19% for predicting no change", "least_change_taken_as_resolved": "7%"}, "dielectric constant κ": {"bar": "missed, with an error in a change of 37% (45% among films), against a bar of 15% and 90% for predicting no change", "least_change_taken_as_resolved": "57%"}, "Tauc gap": {"bar": "missed, with an error in a change of 23%, against a bar of 9% and 39% for predicting no change", "least_change_taken_as_resolved": "26%"}, "mean bond length": {"bar": "missed, with an error in a change of 2.7% among films, against a bar of 2% and 22% for predicting no change", "least_change_taken_as_resolved": "4%"}, "mean coordination number": {"bar": "missed, with an error in a change of 13% (15% among films), against a bar of 10% and 69% for predicting no change", "least_change_taken_as_resolved": "17%"}}}, "atoms_in_the_cell": {"O": 71, "Ta": 22, "Zr": 8}, "density_g_per_cm3": 6.974, "youngs_modulus_gpa": 87.546, "mean_coordination": 5.667, "mean_bond_length_angstrom": 2.001, "formation_energy_ev_per_atom": -3.179, "bulk_modulus_gpa": 63.193, "shear_modulus_gpa": 34.491, "failures": [], "structure_from_the_learned_potential": {"cubic_cell_side_angstrom": 11.201, "positions_angstrom": {"O": [[8.613, 0.927, 2.298], [6.868, 1.299, 9.243], [3.441, 5.793, 10.615], [1.951, 1.22, 1.308], [9.081, 5.775, 6.207], [10.936, 4.047, 6.399], [6.827, 7.588, 6.612], [7.201, 10.655, 7.063], [2.892, 8.999, 1.052], [2.316, 6.839, 3.664], [9.845, 1.997, 10.631], [5.099, 4.406, 8.812], [10.748, 2.477, 1.981], [7.026, 4.392, 5.685], [0.728, 3.45, 0.082], [1.972, 2.314, 7.31], [5.402, 0.841, 5.896], [2.155, 4.183, 4.813], [10.603, 8.29, 8.995], [10.763, 8.261, 0.428], [7.582, 2.119, 6.216], [6.062, 1.633, 0.867], [1.102, 5.878, 0.473], [3.091, 9.384, 3.976], [9.449, 0.505, 8.365], [0.379, 10.437, 7.712], [9.226, 0.39, 4.959], [6.677, 1.652, 3.89], [4.943, 7.899, 10.849], [2.652, 5.018, 7.325], [7.411, 7.429, 1.079], [9.059, 3.303, 7.921], [4.219, 6.417, 2.186], [4.447, 6.563, 5.188], [0.48, 1.84, 4.708], [9.883, 5.775, 10.9], [4.523, 1.842, 8.698], [10.916, 10.926, 0.432], [8.428, 9.579, 9.613], [8.999, 9.249, 2.408], [5.566, 9.804, 9.393], [3.989, 2.899, 0.343], [0.35, 5.873, 8.745], [9.149, 8.901, 6.717], [0.778, 6.801, 5.873], [5.288, 8.639, 2.74], [4.268, 3.147, 6.201], [1.923, 8.111, 9.928], [3.252, 1.622, 3.991], [3.241, 10.54, 8.545], [2.556, 3.589, 9.612], [9.341, 3.06, 4.426], [4.653, 9.542, 6.311], [2.514, 0.297, 6.069], [5.201, 3.867, 3.738], [9.99, 7.839, 4.508], [8.658, 4.538, 1.62], [7.019, 6.843, 9.766], [5.867, 4.907, 11.171], [2.605, 4.216, 2.08], [4.498, 7.093, 8.222], [7.469, 7.403, 4.05], [1.244, 1.057, 9.677], [11.097, 11.067, 3.026], [7.704, 3.535, 10.22], [0.704, 8.502, 2.793], [6.867, 10.075, 1.121], [11.005, 5.562, 3.06], [4.759, 0.219, 2.643], [3.932, 11.195, 11.11], [6.953, 10.324, 3.88]], "Ta": [[8.675, 2.004, 9.184], [0.842, 5.367, 7.049], [10.189, 1.452, 3.504], [7.449, 0.307, 5.417], [2.427, 4.416, 0.234], [0.33, 7.167, 10.297], [5.883, 2.95, 5.198], [6.814, 0.541, 2.221], [8.878, 3.784, 6.061], [10.694, 9.604, 1.827], [0.387, 1.463, 0.115], [3.811, 1.191, 1.248], [5.124, 6.183, 9.884], [0.427, 7.026, 3.965], [9.743, 9.752, 8.25], [3.456, 8.122, 2.577], [3.544, 3.469, 8.08], [8.532, 7.427, 5.646], [2.13, 2.386, 5.265], [4.992, 7.693, 6.509], [7.155, 8.555, 2.595], [1.81, 0.353, 7.921]], "Zr": [[3.541, 9.28, 10.333], [5.473, 0.059, 8.015], [3.96, 10.956, 4.706], [5.781, 2.887, 10.317], [6.923, 8.789, 10.573], [3.644, 5.137, 3.601], [7.926, 5.431, 0.067], [10.61, 4.569, 1.337]]}}, "structure_relaxed_by_dft": {"cubic_cell_side_angstrom": 11.166, "positions_angstrom": {"O": [[8.615, 0.88, 2.28], [6.823, 1.31, 9.201], [3.395, 5.79, 10.545], [1.905, 1.218, 1.325], [9.132, 5.755, 6.169], [10.919, 3.964, 6.352], [6.841, 7.547, 6.609], [7.195, 10.632, 7.068], [2.869, 9.051, 1.068], [2.32, 6.803, 3.739], [9.777, 1.989, 10.632], [5.093, 4.392, 8.776], [10.718, 2.446, 1.957], [7.038, 4.399, 5.652], [0.726, 3.44, 0.059], [1.947, 2.347, 7.273], [5.421, 0.865, 5.866], [2.156, 4.186, 4.807], [10.58, 8.284, 8.941], [10.66, 8.203, 0.413], [7.6, 2.122, 6.201], [6.052, 1.652, 0.881], [1.084, 5.869, 0.488], [3.031, 9.368, 4.017], [9.428, 0.529, 8.356], [0.379, 10.435, 7.634], [9.239, 0.376, 4.964], [6.704, 1.643, 3.877], [4.91, 7.885, 10.812], [2.664, 5.04, 7.299], [7.355, 7.382, 1.095], [9.046, 3.344, 7.919], [4.111, 6.415, 2.124], [4.487, 6.535, 5.142], [0.509, 1.827, 4.655], [9.838, 5.72, 10.864], [4.471, 1.827, 8.659], [10.894, 10.857, 0.425], [8.39, 9.542, 9.567], [8.959, 9.185, 2.394], [5.54, 9.801, 9.381], [3.969, 2.909, 0.379], [0.339, 5.82, 8.715], [9.124, 8.898, 6.654], [0.752, 6.786, 5.891], [5.223, 8.586, 2.775], [4.27, 3.148, 6.159], [1.902, 8.087, 9.936], [3.255, 1.617, 3.89], [3.218, 10.506, 8.52], [2.568, 3.583, 9.594], [9.329, 3.023, 4.385], [4.69, 9.531, 6.279], [2.589, 0.367, 6.048], [5.208, 3.846, 3.68], [9.975, 7.87, 4.458], [8.62, 4.519, 1.658], [6.99, 6.816, 9.743], [5.824, 4.889, 11.15], [2.571, 4.171, 2.1], [4.495, 7.077, 8.179], [7.453, 7.344, 4.033], [1.218, 1.061, 9.636], [11.083, 10.976, 3.039], [7.664, 3.523, 10.211], [0.78, 8.407, 2.715], [6.825, 10.028, 1.128], [10.954, 5.518, 3.086], [4.783, 0.186, 2.643], [3.906, 0.043, 11.121], [6.946, 10.272, 3.879]], "Ta": [[8.624, 2.029, 9.161], [0.838, 5.317, 7.017], [10.159, 1.41, 3.487], [7.451, 0.295, 5.408], [2.413, 4.415, 0.243], [0.306, 7.127, 10.25], [5.897, 2.957, 5.16], [6.798, 0.535, 2.207], [8.892, 3.761, 6.034], [10.665, 9.535, 1.82], [0.352, 1.46, 0.122], [3.763, 1.226, 1.325], [5.094, 6.17, 9.851], [0.422, 6.99, 3.973], [9.702, 9.746, 8.201], [3.363, 8.118, 2.592], [3.528, 3.473, 8.038], [8.526, 7.397, 5.613], [2.152, 2.372, 5.221], [5.004, 7.668, 6.476], [7.099, 8.519, 2.601], [1.803, 0.385, 7.893]], "Zr": [[3.512, 9.291, 10.32], [5.431, 0.061, 7.986], [3.994, 10.916, 4.669], [5.733, 2.876, 10.298], [6.89, 8.762, 10.545], [3.639, 5.128, 3.58], [7.88, 5.415, 0.104], [10.571, 4.538, 1.35]]}}, "run_times": ["melt and quench on the learned potential PET-MAD-S 1.6 (with VASP's single points, to correct its pressure), 6 runs (101 to 104 atoms): 5,235 to 8,235 s each on 4 vCPUs (AMD EPYC).", "r²SCAN+rVV10 relaxation in VASP, 6 runs (101 to 104 atoms): 386 to 1,974 s each on 16 vCPUs (AMD EPYC, Intel Xeon).", "r²SCAN response to a field in VASP, 4 runs (101 to 104 atoms): 1,410 to 3,928 s each on 16 vCPUs (AMD EPYC, Intel Xeon).", "r²SCAN+rVV10 force constants in VASP, 4 runs (101 to 104 atoms): 585 to 1,125 s each on 16 vCPUs (AMD EPYC, Intel Xeon).", "r²SCAN+rVV10 elastic constants in VASP, 6 runs (101 to 104 atoms): 1,216 to 1,996 s each on 16 vCPUs (AMD EPYC, Intel Xeon).", "HSE06 levels in VASP, 4 runs (101 to 104 atoms): 369 to 467 s each on 16 vCPUs (AMD EPYC).", "r²SCAN optical spectrum in VASP, 4 runs (101 to 104 atoms): 696 to 1,322 s each on 16 vCPUs (AMD EPYC, Intel Xeon)."]}